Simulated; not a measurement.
{"formula": "MnCu3Au3", "space_group": "P6_3/m", "property": "plasma frequency and Fermi velocity", "method": {"name": "r²SCAN", "program": "The DFT code and BoltzTraP2 26.3.1", "known_error": "In our tests on 28 metals, its plasma frequencies missed the measured ones by 13% in the median and were mostly too high, most of all in the magnets Fe and FeSn, at 1.7 and 2.6 times the measured."}, "notes": ["BoltzTraP2 interpolated the bands from 840 irreducible k-points. The sums over the Fermi surface are at 300 K, without spin–orbit coupling. The plasma frequency is Drude's, unscreened. All electrons are taken to have one mean free path λ, which isn't calculated. Correlations that make electrons heavier are left out.", "These are the figures of the magnetic order that is given, and can change much with that order.", "The remaining notes are on the crystal's structure and ground state.", "r²SCAN can give a metal moments that are too large, or that the real one lacks, and can choose the wrong order."], "values": {"plasma_frequency_eV": 5.04, "rms_fermi_velocity_1e5_m_per_s": 6.92, "resistivity_times_mean_free_path_1e-16_ohm_m2": 14.0, "lowest_plasma_frequency_eV": 4.65, "highest_plasma_frequency_eV": 5.72, "resistivity_times_mean_free_path_along_best_axis_1e-16_ohm_m2": 11.2, "resistivity_times_mean_free_path_along_worst_axis_1e-16_ohm_m2": 16.1}, "structure": {"cell": {"a": 7.258, "c": 4.554}, "sites": [["Mn", "2c", "1/3", "2/3", 0.25], ["Cu", "6h", 0.4823, 0.107, 0.25], ["Au", "6h", 0.0418, 0.7849, 0.25]], "relaxed_in": "r²SCAN", "starting_structure": "a calculated one from the Alexandria database"}, "ground_state": {"method": "r²SCAN", "program": "dft", "energy_above_hull_meV_per_atom": 97, "magnetic_order": "antiferromagnetic"}, "notes_on_the_results": {"notes": ["The plasma frequency is 4.65 eV in the ab plane and 5.72 along c, with a root mean square of 5.04. On their own k-mesh, these sums have 0.30 states per eV and atom at the Fermi level.", "The resistivity times λ is 16.1 × 10⁻¹⁶ Ω m² in the ab plane and 11.2 along c, with a harmonic mean of 14.0."]}, "run_times": {"this_property": ["r²SCAN single point with band energies, 9 runs (14 atoms, 539 k-points, spin-polarised): from 67 s (bands at 54 k-points) to 4.7 min (bands at 320 k-points) on 16 vCPUs, summing to 21 min.", "BoltzTraP2, band interpolation and Boltzmann transport, 4 runs (14 atoms, 18 bands): from 6 s (319 irreducible k-points) to 8 s (840 irreducible k-points) on 4 vCPUs (AMD EPYC), summing to 29 s.", "Together these used 5.6 vCPU-hours."]}}